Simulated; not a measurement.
{"formula": "NaTiO(PO4)", "space_group": "Pna2_1", "property": "spin–orbit splittings at the band edges", "method": {"name": "r²SCAN with spin–orbit coupling", "program": "dft", "known_error": "In our tests on 11 semiconductors with no atom heavier than tellurium, r²SCAN's split-off energies were typically 5% under the measured ones (in Carrier and Wei, arXiv:cond-mat/0403409), while its gaps are usually too narrow, and its spin splittings have had only one test against measurement (Sakano et al., arXiv:1205.3005)."}, "notes": ["The bands, and so the gap, were made self-consistent with spin–orbit coupling, with no atom moved.", "Coordinates of k are in the reciprocal axes of the conventional cell.", "The remaining notes are on the crystal's structure and ground state.", "In a wide-gap oxide of Ti, V, Nb, Ta, Mo or W, the gap in r²SCAN is typically 0 to 15% below the measured edge of absorption, by our tests."], "caution": "The crystal's structure or ground state is in some doubt; see the notes after the results.", "values": {"r²SCAN_gap_without_the_coupling_eV": 3.73, "r²SCAN_gap_with_the_coupling_eV": 3.72, "valence_top_at": "Γ", "conduction_bottom_at": "zone-boundary point k = (0, 0.5, 0.5)", "valence_spin_splitting_meV": 0, "valence_spin_splitting_coefficient_α_eV_Å": "under 0.05", "conduction_spin_splitting_meV": 0, "conduction_spin_splitting_coefficient_α_eV_Å": "under 0.05"}, "structure": {"cell": {"a": 12.592, "b": 6.273, "c": 10.567}, "sites": [["Na", "4a", 0.1005, 0.2447, 0], ["Na", "4a", 0.1612, 0.7001, 0.2997], ["Ti", "4a", 0.1297, 0.9764, 0.57], ["Ti", "4a", 0.2279, 0.7138, 0.8341], ["P", "4a", 0.0185, 0.1571, 0.3038], ["P", "4a", 0.1836, 0.4722, 0.5678], ["O", "4a", 0.0055, 0.0694, 0.168], ["O", "4a", 0.0268, 0.9726, 0.3979], ["O", "4a", 0.0757, 0.6944, 0.8385], ["O", "4a", 0.1094, 0.2807, 0.5775], ["O", "4a", 0.1168, 0.6654, 0.5294], ["O", "4a", 0.1191, 0.2965, 0.3046], ["O", "4a", 0.2097, 0.9458, 0.7031], ["O", "4a", 0.2297, 0.9437, 0.9653], ["O", "4a", 0.2428, 0.0039, 0.4465], ["O", "4a", 0.2413, 0.5032, 0.6945]], "relaxed_in": "r²SCAN", "starting_structure": "a calculated one from the Materials Cloud three-dimensional crystals database, as copied in the data set Massive Atomic Diversity"}, "ground_state": {"method": "r²SCAN", "program": "dft", "energy_above_hull_meV_per_atom": 18, "magnetic_order": "none"}, "notes_on_the_results": {"notes": ["Without the coupling, neither edge is a threefold level that lies clear of the other bands, so no split-off energy is given.", "Spins at the valence edge: the band's two branches lie within 1 meV of each other. Near Γ they have no splitting that is linear in k, or one with a coefficient under 0.05 eV Å.", "Spins at the conduction edge: the band's two branches lie within 1 meV of each other. Near the zone-boundary point k = (0, 0.5, 0.5) they have no splitting that is linear in k, or one with a coefficient under 0.05 eV Å. The fit gives about 0.007, which is too small to be resolved here.", "The remaining notes are on the crystal's structure and ground state.", "The crystal lies 18 meV per atom above another structure of this formula, one from the Materials Project in space group P2_1/c."]}, "run_times": {"this_property": ["r²SCAN+SOC single point with band energies (64 atoms, 12 k-points, with a search for the band edges over many further k-points): 14 min on 16 vCPUs (Intel Xeon)."]}}